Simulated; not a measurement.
{"material": "amorphous La₀.₈Sc₀.₂O₁.₅ on monolayer MoS₂", "family": "amorphous insulators on monolayer channels", "design": {"channel": "MoS2", "host": "La", "guest": "Sc", "share": 0.2, "nitrogen": 0}, "what": "one periodic stack of amorphous La₀.₈Sc₀.₂O₁.₅ and monolayer MoS₂, with two interfaces", "formula": "La32Mo12Sc8H8O64S24", "method": "A stack is periodic, with one perfect trigonal prismatic sheet of 12 formula units between the two faces of a film of the insulator. The film was melted and quenched alone by the learned potential PET-MAD, with every mass set to 25 u, and four hydrogens on each face, which extra anions balance (two H₂O in an oxide). Restraints kept it within 21 Å, the anions apart, and each hydrogen on an anion near its face. That potential, with D3's dispersion, laid the sheet on the film and set the stack's height. Then r²SCAN+rVV10 relaxed its atoms for up to about eight steps at Γ, and r²SCAN at one other k-point lined up the sheet and the film's middle by the potentials at their atoms. The insulator's edges are medians over 6 cells of the glass alone, which PET-MAD quenched and r²SCAN relaxed. They are from PBE0 with 1/ε∞ of exact exchange, in one snapshot of PET-MAD's zero-point and 300 K vibrations. The sheet is cut from the 2H crystal, as r²SCAN+rVV10 relaxes that. Its edges are the free sheet's in HSE06, each moved as spin–orbit coupling moves r²SCAN's. The code is our DFT code, but for the crystal, the spin–orbit shifts and the glass's ε∞, which are VASP's.", "check_against_measurements": {"summary": "This method failed its check, against 20 barriers for holes by photoemission on MoS₂ and WS₂ of one or more layers. A change of insulator was 1.31 eV off (root mean square), where 0.5 was allowed and predicting no change gives 1.28. The values were 1.0 eV off, and the worst, one each of TiO₂ and ZnO, 2.5 eV. Three changes of channel on silica were 0.95 eV off, against 0.57. Six conduction edges by internal photoemission were from 0.4 eV too low to 1.4 eV too high. These figures are from before hydrogen was tethered to the anions in the melt. The channel's gap, which the barrier for electrons subtracts, is unchecked, as are the density, the permittivity and the bonds.", "properties": {}}, "caveats": ["The barriers rest on the dipoles of the film's faces, which the potential and the assumed amount of hydrogen set, and the standard errors leave that out. The potential feels no long-range field, and nothing keeps a film unpolarised. So a stack's barriers are for the film's middle, between faces whose own can differ by 2 eV. An insulator that is grown on a sheet may meet it quite differently, and its screening of the sheet's gap isn't included.", "A stack has a gap if r²SCAN gives it over 0.3 eV at its one k-point. The others are averaged in, and the mean is unsound if they are the majority.", "By our own rule, a cell is partly crystallised if its cations' strongest Bragg peak is over half a perfect crystal's. Glassy ones have 0.15 to 0.4 of it, and some lie between.", "The hybrid's gaps of these glasses can miss those of real films by about 2 eV either way. Silica's is 9.9 eV against a measured 8.9 (Afanas'ev and Stesmans, 2000).", "The quick quench leaves defects in some films, such as molecules of water, or silicon with under four anions."], "this_stack": {"electron_barrier_ev": 3.643, "hole_barrier_ev": -0.404, "r2scan_gap_at_one_k_point_ev": 0.661}, "mean_of_all_stacks": {"electron_barrier_ev": 3.79, "hole_barrier_ev": -0.552, "percent_with_a_gap": 93.333}, "partly_crystallised": false, "strongest_bragg_peak_of_the_cations": 0.318, "closest_pair_across_without_hydrogen": {"atoms": "S–O", "angstrom": 2.94}, "hydrogens_on_no_anion": 0, "oxygens_with_two_or_more_hydrogens": 0, "quench_ps": 14.4, "structure_from_learned_potential": {"lattice_angstrom": [[11.0, 0.0, 0.0], [-5.5, 9.526, 0.0], [0.0, 0.0, 24.55]], "sites_fractional": [["Mo", 0.1401, 0.6626, 0.0669], ["S", 0.8064, 0.3299, 0.0039], ["S", 0.8068, 0.3295, 0.1308], ["Mo", 0.3043, 0.994, 0.0672], ["S", 0.9729, 0.6629, 0.0037], ["S", 0.9767, 0.6661, 0.1295], ["Mo", 0.1384, 0.1619, 0.0673], ["S", 0.8047, 0.8286, 0.0041], ["S", 0.806, 0.8288, 0.1313], ["Mo", 0.3042, 0.4945, 0.0675], ["S", 0.9725, 0.1614, 0.0039], ["S", 0.9726, 0.1622, 0.1307], ["Mo", 0.4725, 0.8289, 0.068], ["S", 0.1398, 0.4957, 0.0036], ["S", 0.1394, 0.4974, 0.1304], ["Mo", 0.4713, 0.3283, 0.0679], ["S", 0.1387, 0.9957, 0.0038], ["S", 0.1389, 0.9964, 0.1304], ["Mo", 0.6395, 0.6629, 0.0681], ["S", 0.305, 0.3277, 0.0043], ["S", 0.3038, 0.3288, 0.1306], ["Mo", 0.8061, 0.9948, 0.0676], ["S", 0.4715, 0.6613, 0.0057], ["S", 0.4715, 0.6614, 0.1311], ["Mo", 0.6412, 0.1613, 0.0673], ["S", 0.3058, 0.8292, 0.0043], ["S", 0.3054, 0.8283, 0.1311], ["Mo", 0.807, 0.4971, 0.0675], ["S", 0.4727, 0.1625, 0.0045], ["S", 0.4738, 0.1588, 0.1297], ["Mo", 0.9724, 0.8299, 0.0671], ["S", 0.6382, 0.4952, 0.0048], ["S", 0.6384, 0.4966, 0.1305], ["Mo", 0.9736, 0.3292, 0.0671], ["S", 0.64, 0.9943, 0.0043], ["S", 0.6402, 0.9951, 0.1312], ["O", 0.0763, 0.6086, 0.2958], ["O", 0.8343, 0.1678, 0.5974], ["La", 0.6055, 0.9693, 0.8176], ["O", 0.849, 0.6943, 0.6193], ["O", 0.6856, 0.242, 0.6938], ["O", 0.8638, 0.5903, 0.4367], ["Sc", 0.3962, 0.6209, 0.5999], ["La", 0.8671, 0.6788, 0.799], ["O", 0.8401, 0.1444, 0.8102], ["O", 0.1026, 0.8536, 0.5671], ["O", 0.0261, 0.0253, 0.6259], ["La", 0.2408, 0.0063, 0.4067], ["La", 0.5324, 0.6653, 0.7163], ["O", 0.5096, 0.0953, 0.3833], ["Sc", 0.1508, 0.6151, 0.6601], ["La", 0.7518, 0.9343, 0.2819], ["O", 0.5942, 0.1271, 0.8856], ["O", 0.3973, 0.925, 0.7739], ["O", 0.4744, 0.5909, 0.5248], ["O", 0.263, 0.9832, 0.2543], ["O", 0.2034, 0.463, 0.6351], ["La", 0.943, 0.6341, 0.5335], ["O", 0.43, 0.2409, 0.8082], ["O", 0.3782, 0.763, 0.3705], ["O", 0.0378, 0.0083, 0.4328], ["La", 0.5114, 0.1348, 0.2882], ["O", 0.8031, 0.8768, 0.8367], ["Sc", 0.3473, 0.3842, 0.3763], ["O", 0.3705, 0.7231, 0.6676], ["O", 0.2146, 0.2637, 0.5704], ["La", 0.0079, 0.7934, 0.2732], ["La", 0.0187, 0.2573, 0.418], ["La", 0.418, 0.3536, 0.5235], ["La", 0.0703, 0.6153, 0.3931], ["La", 0.2201, 0.2658, 0.6681], ["La", 0.3247, 0.6184, 0.4633], ["O", 0.8906, 0.3614, 0.3749], ["O", 0.1985, 0.7881, 0.4597], ["La", 0.2061, 0.2018, 0.2586], ["La", 0.2455, 0.6813, 0.8073], ["Sc", 0.2992, 0.339, 0.8175], ["O", 0.1101, 0.78, 0.819], ["O", 0.9807, 0.9112, 0.7356], ["O", 0.0668, 0.4599, 0.4746], ["La", 0.307, 0.6141, 0.2917], ["O", 0.7275, 0.9463, 0.3793], ["La", 0.0548, 0.3578, 0.559], ["Sc", 0.9542, 0.0577, 0.7842], ["O", 0.3125, 0.1014, 0.4977], ["La", 0.565, 0.662, 0.884], ["O", 0.3637, 0.4124, 0.7424], ["O", 0.3627, 0.439, 0.2954], ["O", 0.6702, 0.3625, 0.318], ["La", 0.8409, 0.7963, 0.4097], ["La", 0.8819, 0.3802, 0.2792], ["O", 0.4956, 0.5088, 0.6276], ["La", 0.3295, 0.9072, 0.5359], ["O", 0.9641, 0.491, 0.6022], ["O", 0.4314, 0.433, 0.879], ["O", 0.3517, 0.1405, 0.6936], ["La", 0.7132, 0.289, 0.6042], ["O", 0.6413, 0.9285, 0.7231], ["O", 0.1822, 0.8167, 0.6737], ["O", 0.5359, 0.0538, 0.5882], ["O", 0.0559, 0.8151, 0.3632], ["O", 0.2826, 0.1897, 0.346], ["La", 0.605, 0.5395, 0.2836], ["O", 0.7079, 0.1295, 0.2699], ["O", 0.5117, 0.8841, 0.4766], ["Sc", 0.5426, 0.9321, 0.3977], ["La", 0.4468, 0.9649, 0.6802], ["O", 0.7516, 0.4105, 0.798], ["La", 0.6855, 0.3693, 0.4082], ["La", 0.8949, 0.3303, 0.7556], ["O", 0.2729, 0.6665, 0.5533], ["O", 0.7965, 0.7452, 0.3165], ["O", 0.0839, 0.5513, 0.7341], ["O", 0.0876, 0.3495, 0.251], ["O", 0.2692, 0.3499, 0.4547], ["O", 0.1588, 0.4266, 0.8307], ["O", 0.6858, 0.5972, 0.7391], ["La", 0.7066, 0.9572, 0.5303], ["Sc", 0.0269, 0.8505, 0.6492], ["La", 0.071, 0.0368, 0.5286], ["O", 0.995, 0.1884, 0.7165], ["La", 0.2308, 0.0029, 0.7765], ["La", 0.8237, 0.0093, 0.6618], ["O", 0.549, 0.7284, 0.2668], ["O", 0.8202, 0.5573, 0.2377], ["O", 0.6804, 0.4596, 0.5441], ["La", 0.5585, 0.3514, 0.7306], ["O", 0.9912, 0.0035, 0.264], ["O", 0.8053, 0.807, 0.5153], ["O", 0.7294, 0.5955, 0.8752], ["O", 0.9289, 0.1473, 0.4989], ["O", 0.4269, 0.7961, 0.8873], ["O", 0.1388, 0.139, 0.8165], ["O", 0.4631, 0.2959, 0.2362], ["O", 0.5531, 0.4829, 0.3893], ["O", 0.2129, 0.4733, 0.3745], ["Sc", 0.6744, 0.6469, 0.5791], ["O", 0.6308, 0.802, 0.6074], ["O", 0.4849, 0.7029, 0.8035], ["La", 0.6015, 0.3495, 0.8753], ["H", 0.8176, 0.5525, 0.1986], ["H", 0.2739, 0.9644, 0.2166], ["H", 0.4834, 0.2953, 0.1981], ["H", 0.0769, 0.3484, 0.2119], ["H", 0.407, 0.839, 0.9175], ["H", 0.6173, 0.1047, 0.9206], ["H", 0.107, 0.3828, 0.8634], ["H", 0.8506, 0.9084, 0.8713]]}, "structure_after_r2scan": {"lattice_angstrom": [[11.0, 0.0, 0.0], [-5.5, 9.526, 0.0], [0.0, 0.0, 24.55]], "sites_fractional": [["Mo", 0.1255, 0.6584, 0.0607], ["S", 0.7915, 0.3251, 0.9985], ["S", 0.7924, 0.3254, 0.1259], ["Mo", 0.2907, 0.9904, 0.0612], ["S", 0.9576, 0.6577, 0.997], ["S", 0.9621, 0.6609, 0.1242], ["Mo", 0.1244, 0.1578, 0.0619], ["S", 0.7901, 0.8247, 0.9982], ["S", 0.7921, 0.8238, 0.1261], ["Mo", 0.291, 0.4902, 0.062], ["S", 0.9572, 0.157, 0.9984], ["S", 0.9582, 0.1583, 0.1258], ["Mo", 0.4588, 0.8248, 0.0622], ["S", 0.1253, 0.4904, 0.9976], ["S", 0.1251, 0.493, 0.1249], ["Mo", 0.4565, 0.3236, 0.0625], ["S", 0.1247, 0.9919, 0.9975], ["S", 0.1241, 0.9904, 0.125], ["Mo", 0.624, 0.6579, 0.0626], ["S", 0.291, 0.3237, 0.9981], ["S", 0.2898, 0.3238, 0.1262], ["Mo", 0.7909, 0.9907, 0.0629], ["S", 0.457, 0.6571, 0.9991], ["S", 0.4571, 0.6575, 0.1262], ["Mo", 0.6256, 0.157, 0.0621], ["S", 0.2928, 0.8251, 0.9976], ["S", 0.2907, 0.8241, 0.1252], ["Mo", 0.7923, 0.4927, 0.062], ["S", 0.459, 0.1585, 0.9983], ["S", 0.4575, 0.1545, 0.1247], ["Mo", 0.9582, 0.8246, 0.061], ["S", 0.6234, 0.4904, 0.9991], ["S", 0.6238, 0.4913, 0.1255], ["Mo", 0.9586, 0.3249, 0.0618], ["S", 0.6258, 0.9905, 0.9989], ["S", 0.6245, 0.9906, 0.1268], ["O", 0.0719, 0.6152, 0.2937], ["O", 0.836, 0.1626, 0.6016], ["La", 0.6297, 0.967, 0.8179], ["O", 0.8247, 0.7496, 0.6378], ["O", 0.6919, 0.2261, 0.6954], ["O", 0.8617, 0.5983, 0.4363], ["Sc", 0.397, 0.6193, 0.6097], ["La", 0.9015, 0.6569, 0.8], ["O", 0.8658, 0.1473, 0.815], ["O", 0.0712, 0.8347, 0.5663], ["O", 0.0623, 0.0346, 0.6326], ["La", 0.2365, 0.0151, 0.4112], ["La", 0.5732, 0.6628, 0.7171], ["O", 0.5185, 0.1212, 0.391], ["Sc", 0.1502, 0.6121, 0.6591], ["La", 0.7427, 0.9357, 0.2849], ["O", 0.6236, 0.1235, 0.8951], ["O", 0.4257, 0.9276, 0.7716], ["O", 0.4667, 0.5918, 0.5318], ["O", 0.2549, 0.9935, 0.2527], ["O", 0.1978, 0.4544, 0.6418], ["La", 0.9541, 0.6173, 0.5273], ["O", 0.4417, 0.2298, 0.8159], ["O", 0.3949, 0.8315, 0.3485], ["O", 0.0321, 0.014, 0.4365], ["La", 0.5013, 0.1286, 0.2942], ["O", 0.8189, 0.8731, 0.8404], ["Sc", 0.3434, 0.4015, 0.3796], ["O", 0.3662, 0.7011, 0.6869], ["O", 0.2161, 0.2666, 0.5719], ["La", 0.0023, 0.8, 0.275], ["La", 0.0129, 0.2607, 0.4233], ["La", 0.4164, 0.3574, 0.5258], ["La", 0.0704, 0.6242, 0.3915], ["La", 0.2348, 0.2633, 0.6718], ["La", 0.3148, 0.623, 0.4747], ["O", 0.8934, 0.3679, 0.3736], ["O", 0.1902, 0.782, 0.4646], ["La", 0.2012, 0.2092, 0.263], ["La", 0.2715, 0.6719, 0.7933], ["Sc", 0.3146, 0.3324, 0.821], ["O", 0.1442, 0.7735, 0.822], ["O", 0.0094, 0.8976, 0.7401], ["O", 0.051, 0.4663, 0.4811], ["La", 0.3105, 0.6338, 0.2917], ["O", 0.7248, 0.9567, 0.3814], ["La", 0.052, 0.3511, 0.5652], ["Sc", 0.9652, 0.0462, 0.7843], ["O", 0.297, 0.097, 0.5023], ["La", 0.5919, 0.66, 0.8813], ["O", 0.3849, 0.4037, 0.7468], ["O", 0.3537, 0.4469, 0.298], ["O", 0.6648, 0.3619, 0.3166], ["La", 0.8368, 0.8038, 0.4126], ["La", 0.8759, 0.3838, 0.2793], ["O", 0.4983, 0.5097, 0.6313], ["La", 0.3109, 0.9068, 0.5449], ["O", 0.9598, 0.4877, 0.6069], ["O", 0.4496, 0.4289, 0.8841], ["O", 0.3675, 0.1303, 0.6989], ["La", 0.7151, 0.2899, 0.6075], ["O", 0.692, 0.924, 0.7312], ["O", 0.2079, 0.8233, 0.6593], ["O", 0.5385, 0.059, 0.5841], ["O", 0.0548, 0.8268, 0.3639], ["O", 0.2641, 0.1998, 0.3511], ["La", 0.5979, 0.5392, 0.286], ["O", 0.6962, 0.1319, 0.2675], ["O", 0.4921, 0.8781, 0.4758], ["Sc", 0.542, 0.949, 0.3996], ["La", 0.4616, 0.9534, 0.6788], ["O", 0.7673, 0.3884, 0.8031], ["La", 0.6844, 0.375, 0.4078], ["La", 0.9096, 0.3172, 0.7513], ["O", 0.2627, 0.6658, 0.567], ["O", 0.7894, 0.7506, 0.3184], ["O", 0.0641, 0.5594, 0.7341], ["O", 0.0767, 0.347, 0.2471], ["O", 0.2624, 0.361, 0.4573], ["O", 0.176, 0.4235, 0.8259], ["O", 0.7047, 0.577, 0.7483], ["La", 0.687, 0.9658, 0.5334], ["Sc", 0.0361, 0.8518, 0.6547], ["La", 0.0576, 0.0313, 0.5328], ["O", 0.0064, 0.1739, 0.7176], ["La", 0.2503, 0.9993, 0.7818], ["La", 0.8363, 0.9888, 0.6591], ["O", 0.5487, 0.7277, 0.2597], ["O", 0.8139, 0.5644, 0.2352], ["O", 0.6921, 0.4789, 0.5491], ["La", 0.5692, 0.3334, 0.7372], ["O", 0.9805, 0.0076, 0.2592], ["O", 0.7923, 0.8211, 0.5201], ["O", 0.7591, 0.5876, 0.8808], ["O", 0.9152, 0.1521, 0.4993], ["O", 0.466, 0.8042, 0.8907], ["O", 0.1506, 0.1345, 0.8182], ["O", 0.4534, 0.297, 0.2359], ["O", 0.5484, 0.4855, 0.3889], ["O", 0.2369, 0.5226, 0.3802], ["Sc", 0.6789, 0.6617, 0.5795], ["O", 0.6034, 0.8066, 0.6112], ["O", 0.5072, 0.696, 0.8036], ["La", 0.622, 0.3435, 0.8779], ["H", 0.7993, 0.5501, 0.1966], ["H", 0.2701, 0.9852, 0.2144], ["H", 0.4819, 0.2882, 0.1997], ["H", 0.0363, 0.3088, 0.2118], ["H", 0.4526, 0.8708, 0.9116], ["H", 0.7185, 0.1551, 0.9073], ["H", 0.0971, 0.3574, 0.8477], ["H", 0.8734, 0.9045, 0.8736]]}, "definitions": "The barrier for holes is the channel's valence edge less the insulator's, and that for electrons is the insulator's conduction edge less the channel's. By our own rule, the glass's valence edge passes over one filled level for every 20 anions, which in oxides usually puts it 0.2 to 0.7 eV under the highest, and with nitrogen can put it further. Its conduction edge passes over up to as many empty levels that are spread over fewer than ten atoms.", "run_times": ["r²SCAN and HSE06 on the channel in our DFT code, 2 runs (3 to 12 atoms): 8 to 30 s each on 16 vCPUs (AMD EPYC, Intel Xeon).", "melt, quench and vibrations of the glass with PET-MAD, 6 runs (100 atoms): 1,864 to 2,225 s each on 4 vCPUs (AMD EPYC).", "r²SCAN relaxation of the glass in our DFT code, 6 runs (100 atoms): 293 to 573 s each on 16 vCPUs (AMD EPYC, Intel Xeon).", "levels of the glass in our DFT code, once with HSE06 and twice with dielectric-dependent PBE0, 6 runs (100 atoms): 297 to 589 s each on 16 vCPUs (AMD EPYC, Intel Xeon).", "melt and quench of the film with PET-MAD, 16 runs (112 atoms): 805 to 1,923 s each on 4 vCPUs (AMD EPYC, Intel Xeon).", "relaxation of the sheet on the film with PET-MAD and D3, 16 runs (148 atoms): 328 to 541 s each on 4 vCPUs (AMD EPYC).", "r²SCAN+rVV10 relaxation of the stack in our DFT code, 15 runs (148 atoms): 87 to 281 s each on 16 vCPUs (AMD EPYC, Intel Xeon).", "r²SCAN+rVV10 relaxation of the stack in our DFT code, with no result as it stopped with an error, 2 runs: 368 to 501 s each on 16 vCPUs (AMD EPYC, Intel Xeon)."]}